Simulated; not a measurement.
{"series": "Interstitial Si at the dislocations of 4H-SiC", "what_changes": "the dislocation", "about": "These values are gathered from the members' own records, and the series may have further members that aren't given here. A pair of members is compared in the methods that have both. The methods disagree on it if two put it in opposite orders, each by more than any stated margin, and it's otherwise too close to tell if one is within that margin. Signs are counted likewise. A percentage is null where the mean size is within the margin. Agreement between methods doesn't show that they're right.", "quantities": [{"quantity": "the binding energy at the best place found, with the Fermi level at mid-gap unless a note says otherwise, in eV (positive for attraction)", "methods_and_checks": ["Plane-wave PAW DFT, on periodic arrays of dislocations 1 to 4 nm apart. r²SCAN relaxed the structures, and the other methods are single points. This kind of calculation missed its small check against measurements. In Si, r²SCAN binds neutral O 44% and neutral B 90% more strongly than measured, and neutral Au 53% more weakly, though measurements average over sites. A weaker check of sites, mostly against images of nitride alloys, passed with 9 of 10: in eight cases in GaN, AlN and diamond (four from one experiment) r²SCAN puts the solute on the observed side of the core, as its size alone would, and in GaN it picks the dislocation that gathers more Al, but not the one that gathers more Mg. Binding energies in other hosts, and the charge levels, are unchecked."], "members": [{"member": "basal 30° Shockley partial (C core)", "note": "Its charge is 0 at the core and +2 in the perfect crystal. Its record lists doubts.", "r²SCAN": 6.22, "HSE06": 5.74, "dielectric-dependent r²SCAN hybrid": 6.33}, {"member": "basal 30° Shockley partial (Si core)", "note": "Its charge is +1 at the core and +2 in the perfect crystal.", "r²SCAN": 2.1, "HSE06": 2.0, "dielectric-dependent r²SCAN hybrid": 2.13}, {"member": "basal 90° Shockley partial (C core; double period)", "note": "Its charge is +1 at the core and +2 in the perfect crystal.", "r²SCAN": 5.55, "HSE06": 5.33, "dielectric-dependent r²SCAN hybrid": 5.6}, {"member": "basal 90° Shockley partial (C core; single period)", "note": "Its charge is 0 at the core and +2 in the perfect crystal. Its record lists doubts.", "r²SCAN": 6.44, "HSE06": 6.02, "dielectric-dependent r²SCAN hybrid": 6.58}, {"member": "basal 90° Shockley partial (Si core; double period)", "note": "Its charge is +1 at the core and +2 in the perfect crystal.", "r²SCAN": 4.29, "HSE06": 4.11, "dielectric-dependent r²SCAN hybrid": 4.37}, {"member": "basal 90° Shockley partial (Si core; single period)", "note": "Its charge is +1 at the core and +2 in the perfect crystal. Its record lists doubts.", "r²SCAN": 4.17, "HSE06": 3.95, "dielectric-dependent r²SCAN hybrid": 4.2}, {"member": "Frank partial of vacancy type (C core)", "note": "Its charge is +1 at the core and +2 in the perfect crystal. Its record lists doubts.", "r²SCAN": 7.55, "HSE06": 7.17, "dielectric-dependent r²SCAN hybrid": 7.6}, {"member": "Frank partial of vacancy type (Si core)", "note": "Its charge is 0 at the core and +2 in the perfect crystal. Its record lists doubts.", "r²SCAN": 6.01, "HSE06": 5.66, "dielectric-dependent r²SCAN hybrid": 6.07}, {"member": "threading edge (a-type) dislocation", "note": "Its charge is 0 at the core and +2 in the perfect crystal. In r²SCAN the clean cell would itself take up charge at that Fermi level, so the neutral line isn't the true reference there. Its record lists other doubts.", "r²SCAN": 10.68, "HSE06": 10.55, "dielectric-dependent r²SCAN hybrid": 10.84}], "agreement": {"margin": 0.03, "all methods": {"on_each_member's_sign": {"agree": 9, "disagree": 0}, "on_each_pair's_order": {"agree": 36, "disagree": 0}}, "HSE06 against r²SCAN": {"on_each_member's_sign": {"agree": 9, "disagree": 0}, "on_each_pair's_order": {"agree": 36, "disagree": 0}, "mean_difference": -0.276, "mean_absolute_difference_as_percent_of_the_mean_size": 4.7, "mean_absolute_difference_in_changes_between_members_as_percent_of_their_mean_size": 5.9}, "dielectric-dependent r²SCAN hybrid against r²SCAN": {"on_each_member's_sign": {"agree": 9, "disagree": 0}, "on_each_pair's_order": {"agree": 36, "disagree": 0}, "mean_difference": 0.0789, "mean_absolute_difference_as_percent_of_the_mean_size": 1.3, "mean_absolute_difference_in_changes_between_members_as_percent_of_their_mean_size": 2.0}}}]}